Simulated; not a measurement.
{"formula": "CoOs2F12", "space_group": "P-1", "property": "band gap", "method": {"name": "HSE06, without phonons or spin–orbit coupling", "program": "dft", "known_error": "In our tests on 44 magnetic insulators of 3d metals, HSE06 missed the measured gap, mostly an edge of absorption, by 0.7 eV on average, and was usually too wide."}, "notes": ["Whether the gap is direct is judged in the zone of the magnetic cell, which is twice as large as the crystal's primitive cell and folds its bands.", "Excitations within a partly filled d shell can absorb light far below this gap.", "Spin–orbit coupling, which is left out, may change this gap.", "An atomic sphere holds only a third to three quarters of a 4d or 5d ion's spin.", "The remaining notes are on the crystal's structure and ground state.", "The magnetic orders were compared without spin–orbit coupling, which is strong on Os, and can change which is lowest.", "r²SCAN+U+rVV10 can choose the wrong magnetic order, or give one to a crystal that really has none."], "caution": "The crystal's structure or ground state is in some doubt; see the notes after the results.", "structure": {"cell": {"a": 4.933, "b": 5.366, "c": 8.479, "alpha": 74.45, "beta": 89.8, "gamma": 62.81}, "sites": [["Co", "1a", 0, 0, 0], ["Os", "2i", 0.2554, 0.5053, 0.7405], ["F", "2i", 0.0183, 0.2591, 0.1303], ["F", "2i", 0.0275, 0.2611, 0.4461], ["F", "2i", 0.0572, 0.2582, 0.794], ["F", "2i", 0.4451, 0.7386, 0.7071], ["F", "2i", 0.4631, 0.7443, 0.0546], ["F", "2i", 0.4761, 0.7397, 0.3686]], "relaxed_in": "r²SCAN+U+rVV10 (U = 2.3 eV on Co)", "starting_structure": "a guess, made by putting other elements into another crystal's structure, and relaxing or resizing it with learned potentials"}, "values": {"band_gap_eV": 3.26, "gap_type": "indirect, but nearly direct", "least_direct_gap_eV": 3.29, "band_gap_with_spin_orbit_eV": null, "sizes_of_the_largest_moments_within_atomic_spheres_μB": {"Co": 2.65, "Os": 1.38, "F": 0.16}}, "ground_state": {"method": "r²SCAN+U+rVV10", "program": "dft", "energy_above_hull_meV_per_atom": 0, "band_gap_eV": 1.98, "band_gap_with_spin_orbit_eV": 1.7, "magnetic_order": "antiferromagnetic"}, "notes_on_the_results": {"notes": ["HSE06 with spin–orbit coupling isn't set up here for magnets. The change that the coupling makes in r²SCAN+U+rVV10 would leave a gap of 2.98 eV, but what it does to this partly filled shell there needn't hold in HSE06.", "The remaining notes are on the crystal's structure and ground state.", "The ground state's band edges weren't searched for again with spin–orbit coupling, so its gap with that may be too wide."]}, "run_times": {"this_property": ["HSE06 single point with band energies (30 atoms, 24 k-points, bands at 8 k-points, spin-polarised): 97 s on 16 vCPUs (AMD EPYC)."]}}